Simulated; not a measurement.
{"formula": "La2Cu2O2TeSe", "space_group": "P4mm", "property": "refractive index and optical absorption", "method": {"name": "r²SCAN by independent particles, moved to HSE06's gap, without excitons, local fields, phonons or spin–orbit coupling", "program": "dft", "known_error": "In our tests on 54 crystals with direct gaps over 1.2 eV, it missed the refractive index measured below the gap by 3% on average, while Abbe numbers were about a quarter too high, and absorption near the edge was often only half the measured."}, "notes": ["If p, d or f levels of Te form a band edge, spin–orbit coupling mixes them, which can brighten a weak or forbidden transition, though not one that parity forbids, and can shrink the spread between polarisations. r²SCAN misplaces the f levels of La, so the transitions from or to them are unreliable.", "The onsets share the error of HSE06's gap. In our tests on 80 compounds of Cu or Ag, HSE06 missed the measured gap by 0.35 eV on average, and was usually too narrow.", "The remaining notes are on the crystal's structure and ground state.", "r²SCAN binds monovalent Cu in oxides too weakly against divalent Cu and the metal, by about 0.1 eV for each Cu atom in our test against measurement. So it makes Cu₂O unstable against CuO and Cu, though the real one is stable.", "r²SCAN puts Cu's and Ag's filled d levels too high, so such a compound's gap is typically 0.6 to 1.1 eV too narrow, and can close.", "With spin–orbit coupling a gap in r²SCAN is usually too narrow, so it needn't be nearer the real one than the gap without."], "caution": "Some of these results are doubtful; see the notes after them.", "values": {"refractive_index_at_long_wavelengths": 2.66, "electronic_permittivity": 7.07, "refractive_index_at_589_nm": 2.89, "refractive_index_at_589_nm_by_polarisation": {"across c": 2.93, "along c": 2.79}, "birefringence_at_long_wavelengths": 0.082, "birefringence_at_589_nm": 0.137, "abbe_number": null, "onset_of_direct_absorption_at_1_per_μm_eV": 2.5, "onset_above_band_gap_eV": 0.16, "onset_of_direct_absorption_at_10_per_μm_eV": 3.18, "direct_absorption_at_589_nm_per_μm": 0, "efficiency_of_an_ideal_solar_cell_0.5_μm_thick_by_direct_absorption_percent": 12.1}, "structure": {"cell": {"a": 4.117, "c": 9.111}, "sites": [["La", "1a", 0, 0, 0], ["La", "1b", 0.5, 0.5, 0.2658], ["Cu", "2c", 0.5, 0, 0.6597], ["O", "2c", 0.5, 0, 0.134], ["Te", "1a", 0, 0, 0.4768], ["Se", "1b", 0.5, 0.5, 0.8172]], "relaxed_in": "r²SCAN", "starting_structure": "a calculated one from the Open Quantum Materials Database"}, "ground_state": {"method": "r²SCAN", "program": "dft", "energy_above_hull_meV_per_atom": 9, "magnetic_order": "none"}, "notes_on_the_results": {"notes": ["Every transition is moved up by 0.73 eV, which makes the least direct gap 2.34 eV, as in HSE06. That is also its band gap.", "The transition across r²SCAN's least direct gap, at Γ, is weak: its Kane energy 2|p|²/m is 0.01 eV, as a mean over polarisations (0.02 across c and 0.00 along c). That is summed over the 2 transitions within about 0.03 eV of the lowest. The first transition at that point whose mean Kane energy is 1 eV or more lies 0.69 eV higher.", "Some polarisation reaches 1 per μm at 2.47 eV, and at 3.07 eV all of them do, a spread of 0.60 eV. By axis, it is first reached at 2.47 eV across c and 3.07 eV along c.", "Up to 9 eV, the mean ε₂, smoothed, has peaks of 11 at 4.0 eV and 10 at 7.1 eV.", "The mean index rises by 0.2728 from 656 to 486 nm, for an Abbe number of 6.9, which doesn't count, since the crystal absorbs at or near those wavelengths.", "Sunlight (AM1.5G) offers 8.3 mA/cm² above the band gap of 2.34 eV, of which a film 500 nm thick on a mirror, with no reflection at its front, absorbs 6.4. With only the radiative loss of a perfect absorber with that gap, a film's efficiency would be 12.1%.", "Spin–orbit coupling, which is left out, narrows the least direct gap by 0.18 eV, and may move the onsets by as much."]}, "run_times": {"this_property": ["HSE06 single point with band energies (8 atoms, 64 k-points, bands at 2 k-points): 21 s on 16 vCPUs (AMD EPYC).", "r²SCAN single point with independent-particle optics, 2 runs (8 atoms, 100 k-points): 14 s (1 k-point for the optics, 38 empty bands) and 2.8 min (55 empty bands) on 4 vCPUs (AMD EPYC).", "Together these used 18 vCPU-minutes."]}}